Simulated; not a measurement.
{"material": "Ni₄B₃ on 3C-SiC(001)", "family": "contacts to silicon carbide", "design": {"semiconductor": "3C-SiC", "face": "(001)", "contact": "Ni4B3"}, "name": "Ni₄B₃ on 3C-SiC(001)", "semiconductor": "3C-SiC", "semiconductor_face": "(001)", "contact": "Ni4B3", "contact_structure": "relaxed from COD 1510942", "contact_space_group": "C2/c", "spin": "none, so any magnetic order is left out", "terminating_element": null, "segregated_element": null, "method": "Periodic cells of alternating semiconductor and contact, each with two interfaces and its own orientation of the contact, which takes the strain. The learned potential PET-MAD chose each cell's endings and arrangement. Our DFT code then relaxed all but the semiconductor's middle in r²SCAN (PAW, 480 eV). A barrier joins r²SCAN's Fermi level to the bulk's HSE06 band edges through the electrostatic potential in that middle, with spin–orbit coupling in the valence edge. It and the interface energy are means of the cell's two interfaces. The interface energy is against the bulk semiconductor and the strained contact, whose strain energy is the learned potential's, at the chemical potentials given, which are in the middle of any range that is left free, and against the pure element for any added atoms. That with no reservoir has each cell at the potentials that favour it least, of those that the two crystals allow. A relaxation has settled once its forces are under 0.12 eV/Å and the next step promises under 0.03 eV, or once they are under 0.35 eV/Å and two steps have gained under 0.03 eV.", "check_against_measurements": {"summary": "This method failed its comparison with measurements on such contacts. Against 8 published barriers of cleanly laid or reacted contacts on bare 6H-SiC, it was 0.39 eV off (root mean square), and 0.18 eV too high on average. Seven more, on oxygen-covered 3C-SiC, were 0.71 eV too low. Over all 15, the difference between two contacts was 0.51 eV off, which is worse than the 0.41 eV of predicting none, and had the right sign in only 12 of 23 pairs that differ by 0.2 eV or more. Most compounds, and interface energies, are unchecked. The calculated gaps are 0.11 to 0.14 eV under the measured ones in Hara's thesis (Kyoto University). So these values are this method's, and aren't known to be a real contact's.", "properties": {}}, "notes": ["with one cell, the barrier is that of the arrangement found, and another search could give a different one", "every interface is clean and at 0 K; the search lets the outer 3 to 4 Å of each crystal mix, which for a reactive metal can take up most or all of the contact, as that may be only 11 Å thick", "the search is short and can miss the lowest arrangement, and the barriers have no image lowering or band bending", "the k-mesh is shifted to leave out the zone's centre, so states at a band's very edge aren't sampled; a negative barrier means that the Fermi level lies in the band, and its size is rough", "VASP supplied the band edges' small steps from the k-mesh to the true extrema, and the spin–orbit shift"], "electron_barrier_eV": 0.5, "hole_barrier_eV": 1.73, "hse06_band_gap_eV": 2.22, "interface_energy_J_per_m2": 1.41, "interface_energy_with_no_reservoir_J_per_m2": 2.02, "values_are": "means over the cells", "cells_without_a_result": 0, "barrier_standard_error_eV": 0.27, "barrier_standard_error_is": "from the 0.27 eV by which such a contact's cells usually scatter", "chemical_potentials_against_the_elements_eV": {"Si": -0.36, "C": -0.36, "Ni": -0.24, "B": -0.33}, "cells": [{"contact_face": "(001)", "contact_strains_percent": [1.5, -2.3], "area_angstrom2": 75.8, "formula": "C72B45Ni72Si80", "electron_barrier_eV": 0.5, "hole_barrier_eV": 1.73, "interface_energy_J_per_m2": 1.41, "rough_electron_barriers_at_the_semiconductors_upper_and_lower_faces_from_the_field_in_its_middle_eV": [0.32, 0.67], "k_mesh": [4, 2, 1], "largest_force_eV_per_angstrom": 0.078, "relaxation_settled": true, "thickest_mixed_layer_angstrom": 0.0, "contact_atoms": 117, "contact_atoms_over_3.6_angstrom_from_the_semiconductors": 80, "structure_from_the_learned_potential": {"lattice_angstrom": [[-6.157, 0.0, 0.0], [-3.079, -12.314, 0.0], [2.169, 4.263, 34.571]], "species": ["Ni", "Ni", "Ni", "Ni", "Ni", "B", "B", "B", "B", "B", "Ni", "Ni", "Ni", "Ni", "Ni", "B", "B", "B", "B", "B", "Ni", "Ni", "Ni", "Ni", "Ni", "Ni", "Ni", "Ni", "Ni", "Ni", "Si", "Si", "Si", "Si", "Si", "Si", "Si", "Si", "C", "C", "C", "C", "C", "C", "C", "C", "Si", "Si", "Si", "Si", "Si", "Si", "Si", "Si", "C", "C", "C", "C", "C", "C", "C", "C", "Si", "Si", "Si", "Si", "Si", "Si", "Si", "Si", "C", "C", "C", "C", "C", "C", "C", "C", "Si", "Si", "Si", "Si", "Si", "Si", "Si", "Si", "C", "C", "C", "C", "C", "C", "C", "C", "Si", "Si", "Si", "Si", "Si", "Si", "Si", "Si", "C", "C", "C", "C", "C", "C", "C", "C", "Si", "Si", "Si", "Si", "Si", "Si", "Si", "Si", "C", "C", "C", "C", "C", "C", "C", "C", "Si", "Si", "Si", "Si", "Si", "Si", "Si", "Si", "C", "C", "C", "C", "C", "C", "C", "C", "Si", "Si", "Si", "Si", "Si", "Si", "Si", "Si", "C", "C", "C", "C", "C", "C", "C", "C", "Si", "Si", "Si", "Si", "Si", "Si", "Si", "Si", "C", "C", "C", "C", "C", "C", "C", "C", "Si", "Si", "Si", "Si", "Si", "Si", "Si", "Si", "Ni", "Ni", "Ni", "Ni", "Ni", "Ni", "Ni", "Ni", "Ni", "Ni", "B", "B", "Ni", "Ni", "B", "B", "B", "Ni", "Ni", "Ni", "Ni", "Ni", "B", "B", "B", "B", "B", "Ni", "Ni", "Ni", "Ni", "Ni", "B", "B", "B", "B", "B", "Ni", "Ni", "Ni", "Ni", "Ni", "Ni", "Ni", "Ni", "Ni", "Ni", "B", "B", "B", "B", "B", "Ni", "Ni", "Ni", "Ni", "Ni", "B", "B", "B", "B", "B", "Ni", "Ni", "Ni", "Ni", "Ni", "B", "B", "B", "B", "B", "Ni", "Ni", "Ni", "Ni", "Ni", "Ni", "Ni", "Ni", "Ni", "Ni", "B", "B", "B", "B", "B"], "cartesian_positions_angstrom": [[-2.267, -4.175, -14.257], [-5.333, -1.713, -14.207], [-5.338, -6.62, -14.259], [-5.312, -11.548, -14.174], [-8.396, -9.083, -14.204], [-3.468, -7.402, -13.874], [-6.554, -4.946, -13.881], [-6.539, -9.876, -13.79], [-0.378, -0.021, -13.773], [-3.461, -2.493, -13.821], [-1.618, -1.732, -13.6], [-4.69, -4.17, -13.654], [-7.723, -6.672, -13.618], [-7.745, -11.621, -13.522], [-4.668, -9.139, -13.55], [-1.653, -5.018, -12.499], [-4.703, -7.419, -12.474], [-4.708, -2.526, -12.451], [-7.756, -9.846, -12.404], [-1.606, -0.027, -12.389], [-3.5, -5.827, -12.418], [-6.567, -3.423, -12.333], [-6.453, -8.237, -12.083], [-3.328, -1.06, -12.034], [-3.334, -10.793, -12.023], [-2.888, -8.232, -11.991], [-6.014, -1.042, -11.967], [-5.991, -10.796, -11.954], [-5.967, -5.766, -11.955], [-2.95, -3.527, -11.921], [-4.571, -4.6, -10.513], [-1.543, -1.468, -10.474], [-1.457, -4.607, -10.43], [-7.699, -10.764, -10.394], [-4.576, -7.748, -10.413], [-7.712, -7.745, -10.312], [-4.643, -1.492, -10.295], [-4.639, -10.777, -10.241], [-4.598, -6.163, -9.335], [-1.522, -3.046, -9.325], [-4.623, -3.084, -9.304], [-7.692, -6.148, -9.31], [-1.553, -0.013, -9.209], [-7.709, -12.279, -9.213], [-4.63, -9.222, -9.211], [-7.7, -9.262, -9.206], [-3.071, -3.076, -8.212], [-6.136, -6.152, -8.211], [-6.154, -3.068, -8.197], [-3.077, -6.151, -8.204], [-6.164, -12.307, -8.14], [-3.092, -12.309, -8.14], [-3.08, -9.235, -8.137], [-6.167, -9.237, -8.134], [-6.155, -4.615, -7.113], [-3.074, -4.613, -7.112], [-3.084, -1.553, -7.088], [-6.157, -7.675, -7.087], [-3.076, -7.678, -7.084], [-6.155, -1.547, -7.078], [-3.09, -10.772, -7.052], [-6.158, -10.772, -7.049], [-4.615, -4.614, -6.007], [-1.536, -4.617, -6.007], [-1.542, -1.547, -5.992], [-4.618, -1.548, -5.988], [-4.617, -7.684, -5.992], [-7.695, -7.682, -5.99], [-7.701, -10.773, -5.974], [-4.622, -10.773, -5.969], [-7.697, -9.227, -4.899], [-1.539, -6.148, -4.903], [-1.539, -3.083, -4.905], [-4.619, -9.226, -4.897], [-4.617, -6.148, -4.905], [-4.618, -3.084, -4.902], [-4.619, -0.004, -4.898], [-1.541, -0.006, -4.896], [-6.157, -12.314, -3.81], [-6.157, -9.236, -3.81], [-6.157, -6.157, -3.81], [-3.079, -12.314, -3.81], [-3.079, -9.236, -3.81], [-3.079, -6.157, -3.81], [-3.079, -3.079, -3.81], [-6.157, -3.079, -3.81], [-6.157, -10.775, -2.721], [-6.157, -7.696, -2.721], [-6.157, -4.618, -2.721], [-3.079, -10.775, -2.721], [-3.079, -7.696, -2.721], [-3.079, -4.618, -2.721], [-3.079, -1.539, -2.721], [-6.157, -1.539, -2.721], [-1.539, -1.539, -1.633], [-4.618, -10.775, -1.633], [-4.618, -7.696, -1.633], [-4.618, -1.539, -1.633], [-7.696, -10.775, -1.633], [-7.696, -7.696, -1.633], [-1.539, -4.618, -1.633], [-4.618, -4.618, -1.633], [-1.539, 0.0, -0.544], [-4.618, -9.236, -0.544], [-4.618, -6.157, -0.544], [-4.618, 0.0, -0.544], [-7.696, -9.236, -0.544], [-1.539, -6.157, -0.544], [-1.539, -3.079, -0.544], [-4.618, -3.079, -0.544], [-6.157, -3.079, 0.544], [-3.079, -12.314, 0.544], [-3.079, -9.236, 0.544], [-3.079, -3.079, 0.544], [-6.157, -12.314, 0.544], [-6.157, -9.236, 0.544], [-6.157, -6.157, 0.544], [-3.079, -6.157, 0.544], [-6.157, -1.539, 1.633], [-3.079, -10.775, 1.633], [-3.079, -7.696, 1.633], [-3.079, -1.539, 1.633], [-6.157, -10.775, 1.633], [-6.157, -7.696, 1.633], [-6.157, -4.618, 1.633], [-3.079, -4.618, 1.633], [-4.618, -4.618, 2.721], [-4.618, -1.539, 2.721], [-7.696, -10.775, 2.721], [-1.539, -4.618, 2.721], [-1.539, -1.539, 2.721], [-4.618, -10.775, 2.721], [-4.618, -7.696, 2.721], [-7.696, -7.696, 2.721], [-4.618, -3.079, 3.81], [-7.696, -12.314, 3.81], [-7.696, -9.236, 3.81], [-1.539, -3.079, 3.81], [-4.618, -12.314, 3.81], [-4.618, -9.236, 3.81], [-4.618, -6.157, 3.81], [-1.539, -6.157, 3.81], [-3.081, -6.167, 4.91], [-3.078, -3.085, 4.881], [-6.156, -12.31, 4.881], [-6.154, -6.166, 4.911], [-6.157, -3.086, 4.883], [-3.078, -12.309, 4.884], [-3.078, -9.232, 4.912], [-6.157, -9.23, 4.911], [-6.16, -1.541, 5.94], [-3.072, -1.54, 5.939], [-3.083, -4.626, 5.985], [-6.161, -10.771, 5.988], [-6.153, -4.627, 5.992], [-3.076, -10.77, 5.996], [-6.154, -7.698, 6.054], [-3.084, -7.7, 6.054], [-4.615, -1.541, 6.994], [-1.537, -1.543, 7.014], [-1.544, -4.599, 7.058], [-4.623, -10.799, 7.066], [-4.613, -4.598, 7.079], [-7.691, -10.805, 7.082], [-7.698, -7.696, 7.145], [-4.619, -7.704, 7.174], [-4.612, -3.03, 8.098], [-4.611, -0.058, 8.107], [-1.536, -3.06, 8.109], [-1.54, -0.026, 8.114], [-1.55, -6.093, 8.236], [-7.69, -9.289, 8.251], [-4.615, -6.099, 8.258], [-4.631, -9.311, 8.258], [-3.073, -2.966, 9.195], [-6.153, -0.13, 9.198], [-6.148, -2.969, 9.198], [-3.072, -0.134, 9.211], [-6.176, -5.771, 9.322], [-3.083, -9.62, 9.325], [-3.061, -5.801, 9.387], [-6.153, -9.581, 9.393], [-7.755, -7.773, 9.74], [-4.628, -7.507, 9.859], [-6.398, -1.541, 10.942], [-2.833, -1.562, 10.977], [-3.289, -4.15, 11.015], [-6.429, -11.251, 11.025], [-2.827, -11.279, 11.056], [-5.895, -4.144, 11.042], [-6.407, -6.527, 11.346], [-3.366, -8.882, 11.344], [-4.6, -0.59, 11.409], [-1.508, -3.134, 11.423], [-5.854, -8.913, 11.532], [-2.757, -6.495, 11.552], [-4.604, -5.702, 11.531], [-4.594, -10.488, 11.582], [-7.692, -8.103, 11.709], [-4.593, -2.369, 12.513], [-4.612, -12.228, 12.564], [-1.472, -4.767, 12.692], [-7.75, -9.803, 12.788], [-4.619, -7.288, 12.874], [-2.755, -3.115, 12.843], [-5.831, -0.669, 12.824], [-5.85, -10.526, 12.979], [-5.822, -5.576, 13.069], [-2.755, -8.049, 13.172], [-0.903, -2.316, 13.209], [-7.071, -12.196, 13.246], [-3.951, -4.809, 13.281], [-4.013, -9.749, 13.445], [-7.056, -7.3, 13.485], [-3.937, -3.061, 14.336], [-0.855, -0.605, 14.355], [-7.014, -10.496, 14.493], [-3.96, -8.031, 14.589], [-7.041, -5.532, 14.492], [-5.772, -3.937, 14.795], [-2.69, -1.48, 14.814], [-8.846, -11.345, 14.91], [-5.783, -8.888, 15.001], [-2.714, -6.41, 14.917], [-5.176, -1.457, 14.808], [-5.184, -11.346, 14.903], [-8.263, -8.86, 15.081], [-5.186, -6.347, 15.087], [-2.098, -3.888, 14.928], [-0.833, -2.312, 15.302], [-7.014, -12.207, 15.352], [-3.956, -9.75, 15.47], [-7.026, -7.247, 15.49], [-3.92, -4.758, 15.358], [-3.916, -3.054, 16.445], [-0.789, -0.631, 16.455], [-6.938, -10.511, 16.543], [-3.906, -8.016, 16.605], [-7.023, -5.512, 16.543], [-5.132, -4.77, 16.78], [-2.035, -2.324, 16.75], [-8.174, -12.187, 16.844], [-5.101, -9.719, 16.938], [-2.046, -7.245, 16.909], [-6.35, -3.091, 17.113], [-3.232, -0.634, 17.122], [-3.212, -10.472, 17.192], [-6.325, -7.993, 17.238], [-3.292, -5.54, 17.178], [-3.209, -2.349, 18.238], [-3.22, -12.198, 18.262], [-6.309, -9.711, 18.325], [-3.223, -7.234, 18.348], [-6.285, -4.793, 18.292], [-5.046, -1.465, 18.662], [-5.048, -11.303, 18.664], [-8.128, -8.829, 18.744], [-5.046, -6.376, 18.797], [-1.964, -3.929, 18.731], [-4.453, -3.94, 18.742], [-1.373, -1.497, 18.735], [-7.529, -11.349, 18.805], [-4.451, -8.872, 18.864], [-7.531, -6.396, 18.821], [-6.283, -3.095, 19.198], [-3.208, -0.641, 19.181], [-3.218, -10.486, 19.24], [-6.299, -8.005, 19.296], [-3.216, -5.538, 19.263]]}, "structure_relaxed_in_r2scan": {"lattice_angstrom": [[-6.157, 0.0, 0.0], [-3.079, -12.314, 0.0], [2.166, 4.239, 34.572]], "species": ["Ni", "Ni", "Ni", "Ni", "Ni", "B", "B", "B", "B", "B", "Ni", "Ni", "Ni", "Ni", "Ni", "B", "B", "B", "B", "B", "Ni", "Ni", "Ni", "Ni", "Ni", "Ni", "Ni", "Ni", "Ni", "Ni", "Si", "Si", "Si", "Si", "Si", "Si", "Si", "Si", "C", "C", "C", "C", "C", "C", "C", "C", "Si", "Si", "Si", "Si", "Si", "Si", "Si", "Si", "C", "C", "C", "C", "C", "C", "C", "C", "Si", "Si", "Si", "Si", "Si", "Si", "Si", "Si", "C", "C", "C", "C", "C", "C", "C", "C", "Si", "Si", "Si", "Si", "Si", "Si", "Si", "Si", "C", "C", "C", "C", "C", "C", "C", "C", "Si", "Si", "Si", "Si", "Si", "Si", "Si", "Si", "C", "C", "C", "C", "C", "C", "C", "C", "Si", "Si", "Si", "Si", "Si", "Si", "Si", "Si", "C", "C", "C", "C", "C", "C", "C", "C", "Si", "Si", "Si", "Si", "Si", "Si", "Si", "Si", "C", "C", "C", "C", "C", "C", "C", "C", "Si", "Si", "Si", "Si", "Si", "Si", "Si", "Si", "C", "C", "C", "C", "C", "C", "C", "C", "Si", "Si", "Si", "Si", "Si", "Si", "Si", "Si", "C", "C", "C", "C", "C", "C", "C", "C", "Si", "Si", "Si", "Si", "Si", "Si", "Si", "Si", "Ni", "Ni", "Ni", "Ni", "Ni", "Ni", "Ni", "Ni", "Ni", "Ni", "B", "B", "Ni", "Ni", "B", "B", "B", "Ni", "Ni", "Ni", "Ni", "Ni", "B", "B", "B", "B", "B", "Ni", "Ni", "Ni", "Ni", "Ni", "B", "B", "B", "B", "B", "Ni", "Ni", "Ni", "Ni", "Ni", "Ni", "Ni", "Ni", "Ni", "Ni", "B", "B", "B", "B", "B", "Ni", "Ni", "Ni", "Ni", "Ni", "B", "B", "B", "B", "B", "Ni", "Ni", "Ni", "Ni", "Ni", "B", "B", "B", "B", "B", "Ni", "Ni", "Ni", "Ni", "Ni", "Ni", "Ni", "Ni", "Ni", "Ni", "B", "B", "B", "B", "B"], "cartesian_positions_angstrom": [[-2.276, -4.176, -14.259], [-5.306, -1.708, -14.207], [-5.338, -6.618, -14.258], [-5.282, -11.546, -14.174], [-8.388, -9.08, -14.208], [-3.488, -7.43, -13.863], [-6.576, -4.956, -13.895], [-6.55, -9.904, -13.78], [-0.38, -0.044, -13.754], [-3.471, -2.516, -13.8], [-1.638, -1.726, -13.628], [-4.71, -4.164, -13.665], [-7.734, -6.674, -13.613], [-7.747, -11.635, -13.53], [-4.677, -9.143, -13.542], [-1.681, -5.027, -12.478], [-4.721, -7.439, -12.441], [-4.735, -2.538, -12.428], [-7.758, -9.859, -12.386], [-1.609, -0.035, -12.358], [-3.528, -5.852, -12.456], [-6.613, -3.411, -12.432], [-6.463, -8.246, -12.086], [-3.338, -1.064, -12.062], [-3.33, -10.799, -12.058], [-2.904, -8.253, -11.994], [-6.038, -1.055, -11.974], [-6.007, -10.816, -11.972], [-5.993, -5.738, -11.98], [-2.984, -3.565, -11.924], [-4.592, -4.631, -10.494], [-1.555, -1.469, -10.47], [-1.419, -4.61, -10.426], [-7.692, -10.758, -10.393], [-4.56, -7.736, -10.39], [-7.722, -7.738, -10.315], [-4.642, -1.498, -10.309], [-4.642, -10.774, -10.266], [-4.581, -6.164, -9.302], [-1.515, -3.051, -9.325], [-4.624, -3.092, -9.302], [-7.688, -6.148, -9.296], [-1.551, -0.006, -9.215], [-7.709, -12.281, -9.226], [-4.626, -9.226, -9.22], [-7.696, -9.254, -9.203], [-3.069, -3.084, -8.217], [-6.132, -6.154, -8.202], [-6.151, -3.072, -8.193], [-3.066, -6.151, -8.184], [-6.162, -12.306, -8.148], [-3.093, -12.311, -8.148], [-3.076, -9.235, -8.14], [-6.164, -9.237, -8.136], [-6.153, -4.616, -7.104], [-3.069, -4.611, -7.101], [-3.083, -1.553, -7.092], [-6.154, -7.68, -7.08], [-3.072, -7.683, -7.074], [-6.152, -1.546, -7.078], [-3.088, -10.774, -7.055], [-6.156, -10.774, -7.05], [-4.613, -4.613, -6.005], [-1.534, -4.617, -6.003], [-1.541, -1.547, -5.996], [-4.616, -1.548, -5.993], [-4.615, -7.686, -5.99], [-7.692, -7.685, -5.988], [-7.699, -10.774, -5.979], [-4.621, -10.775, -5.973], [-7.696, -9.23, -4.896], [-1.538, -6.15, -4.898], [-1.538, -3.082, -4.902], [-4.618, -9.229, -4.895], [-4.617, -6.149, -4.902], [-4.617, -3.082, -4.9], [-4.617, -0.005, -4.897], [-1.54, -0.007, -4.896], [-6.157, -12.314, -3.81], [-6.157, -9.236, -3.81], [-6.157, -6.157, -3.81], [-3.079, -12.314, -3.81], [-3.079, -9.236, -3.81], [-3.079, -6.157, -3.81], [-3.079, -3.079, -3.81], [-6.157, -3.079, -3.81], [-6.157, -10.775, -2.721], [-6.157, -7.696, -2.721], [-6.157, -4.618, -2.721], [-3.079, -10.775, -2.721], [-3.079, -7.696, -2.721], [-3.079, -4.618, -2.721], [-3.079, -1.539, -2.721], [-6.157, -1.539, -2.721], [-1.539, -1.539, -1.633], [-4.618, -10.775, -1.633], [-4.618, -7.696, -1.633], [-4.618, -1.539, -1.633], [-7.696, -10.775, -1.633], [-7.696, -7.696, -1.633], [-1.539, -4.618, -1.633], [-4.618, -4.618, -1.633], [-1.539, 0.0, -0.544], [-4.618, -9.236, -0.544], [-4.618, -6.157, -0.544], [-4.618, 0.0, -0.544], [-7.696, -9.236, -0.544], [-1.539, -6.157, -0.544], [-1.539, -3.079, -0.544], [-4.618, -3.079, -0.544], [-6.157, -3.079, 0.544], [-3.079, -12.314, 0.544], [-3.079, -9.236, 0.544], [-3.079, -3.079, 0.544], [-6.157, -12.314, 0.544], [-6.157, -9.236, 0.544], [-6.157, -6.157, 0.544], [-3.079, -6.157, 0.544], [-6.157, -1.539, 1.633], [-3.079, -10.775, 1.633], [-3.079, -7.696, 1.633], [-3.079, -1.539, 1.633], [-6.157, -10.775, 1.633], [-6.157, -7.696, 1.633], [-6.157, -4.618, 1.633], [-3.079, -4.618, 1.633], [-4.618, -4.618, 2.721], [-4.618, -1.539, 2.721], [-7.696, -10.775, 2.721], [-1.539, -4.618, 2.721], [-1.539, -1.539, 2.721], [-4.618, -10.775, 2.721], [-4.618, -7.696, 2.721], [-7.696, -7.696, 2.721], [-4.618, -3.079, 3.81], [-7.696, -12.314, 3.81], [-7.696, -9.236, 3.81], [-1.539, -3.079, 3.81], [-4.618, -12.314, 3.81], [-4.618, -9.236, 3.81], [-4.618, -6.157, 3.81], [-1.539, -6.157, 3.81], [-3.082, -6.166, 4.915], [-3.078, -3.084, 4.882], [-6.157, -12.313, 4.882], [-6.154, -6.164, 4.916], [-6.156, -3.084, 4.885], [-3.078, -12.311, 4.885], [-3.078, -9.232, 4.917], [-6.158, -9.231, 4.915], [-6.158, -1.541, 5.935], [-3.07, -1.541, 5.934], [-3.083, -4.623, 5.981], [-6.163, -10.776, 5.982], [-6.149, -4.624, 5.989], [-3.074, -10.773, 5.992], [-6.153, -7.698, 6.056], [-3.084, -7.7, 6.059], [-4.613, -1.541, 6.994], [-1.534, -1.545, 7.015], [-1.543, -4.59, 7.054], [-4.625, -10.809, 7.061], [-4.609, -4.595, 7.087], [-7.69, -10.81, 7.085], [-7.696, -7.692, 7.15], [-4.62, -7.707, 7.181], [-4.607, -3.027, 8.097], [-4.609, -0.06, 8.099], [-1.533, -3.056, 8.1], [-1.537, -0.032, 8.108], [-1.543, -6.074, 8.226], [-7.688, -9.298, 8.247], [-4.607, -6.098, 8.256], [-4.633, -9.327, 8.242], [-3.069, -2.966, 9.195], [-6.151, -0.158, 9.191], [-6.146, -2.969, 9.193], [-3.071, -0.148, 9.208], [-6.172, -5.724, 9.318], [-3.086, -9.64, 9.31], [-3.049, -5.764, 9.388], [-6.149, -9.605, 9.397], [-7.75, -7.777, 9.72], [-4.61, -7.409, 9.908], [-6.379, -1.561, 10.964], [-2.859, -1.576, 11.009], [-3.262, -4.154, 11.038], [-6.422, -11.277, 11.045], [-2.846, -11.313, 11.071], [-5.908, -4.127, 11.09], [-6.427, -6.525, 11.334], [-3.369, -8.904, 11.32], [-4.599, -0.588, 11.442], [-1.509, -3.117, 11.456], [-5.857, -8.929, 11.54], [-2.75, -6.509, 11.578], [-4.603, -5.704, 11.508], [-4.59, -10.5, 11.605], [-7.692, -8.121, 11.679], [-4.594, -2.373, 12.541], [-4.62, -12.244, 12.579], [-1.469, -4.764, 12.714], [-7.762, -9.814, 12.779], [-4.615, -7.28, 12.855], [-2.757, -3.13, 12.846], [-5.834, -0.689, 12.832], [-5.855, -10.547, 12.97], [-5.826, -5.587, 13.058], [-2.749, -8.076, 13.147], [-0.897, -2.324, 13.232], [-7.066, -12.208, 13.271], [-3.96, -4.817, 13.29], [-4.013, -9.745, 13.443], [-7.065, -7.308, 13.474], [-3.938, -3.049, 14.346], [-0.852, -0.59, 14.364], [-7.012, -10.476, 14.491], [-3.958, -8.016, 14.576], [-7.047, -5.531, 14.493], [-5.775, -3.932, 14.806], [-2.688, -1.472, 14.833], [-8.839, -11.327, 14.916], [-5.774, -8.863, 14.999], [-2.713, -6.399, 14.926], [-5.192, -1.462, 14.82], [-5.196, -11.348, 14.89], [-8.27, -8.857, 15.073], [-5.197, -6.343, 15.081], [-2.117, -3.889, 14.943], [-0.84, -2.304, 15.309], [-7.022, -12.202, 15.354], [-3.967, -9.749, 15.463], [-7.029, -7.237, 15.482], [-3.926, -4.747, 15.361], [-3.929, -3.023, 16.459], [-0.793, -0.602, 16.46], [-6.919, -10.492, 16.54], [-3.897, -7.988, 16.596], [-7.027, -5.476, 16.543], [-5.137, -4.726, 16.784], [-2.041, -2.285, 16.753], [-8.179, -12.143, 16.846], [-5.102, -9.665, 16.941], [-2.052, -7.19, 16.906], [-6.37, -3.077, 17.125], [-3.242, -0.616, 17.128], [-3.217, -10.444, 17.186], [-6.335, -7.962, 17.226], [-3.31, -5.516, 17.183], [-3.212, -2.358, 18.254], [-3.222, -12.191, 18.266], [-6.308, -9.696, 18.328], [-3.223, -7.229, 18.356], [-6.279, -4.801, 18.306], [-5.05, -1.47, 18.672], [-5.047, -11.301, 18.667], [-8.12, -8.833, 18.747], [-5.036, -6.392, 18.823], [-1.962, -3.944, 18.75], [-4.469, -3.936, 18.746], [-1.394, -1.487, 18.718], [-7.541, -11.34, 18.792], [-4.454, -8.868, 18.846], [-7.537, -6.399, 18.803], [-6.298, -3.089, 19.204], [-3.219, -0.644, 19.179], [-3.223, -10.492, 19.232], [-6.301, -8.007, 19.294], [-3.221, -5.535, 19.271]]}}], "notes_on_the_results": {"notes": ["the search could add or remove atoms at the chemical potentials given, as if from a reservoir, and the interface energy includes what that gained; had the two crystals been their only source, with pure elements left over, the same cells would give 2.02 J/m², or less if those elements reacted in turn"]}, "run_times": ["structure search with the learned potential PET-MAD, 2 runs (248 to 269 atoms): 1,100 to 1,522 s each on 16 vCPUs (AMD EPYC).", "r²SCAN relaxation in our DFT code (269 atoms): 207 s on 16 vCPUs (Intel Xeon).", "r²SCAN single point in our DFT code (269 atoms): 2,526 s on 16 vCPUs (Intel Xeon)."]}